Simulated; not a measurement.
{"formula": "Co2CrTe6", "space_group": "R3", "property": "band gap", "method": {"name": "HSE06, without phonons or spin–orbit coupling", "program": "dft", "known_error": "In our tests HSE06 left no gap in two magnets that are measured to have one of about 1 eV or more."}, "notes": ["The calculation keeps the crystal's symmetry, so it could miss a gap that needs orbitals or charges to order, or atoms to pair.", "The remaining notes are on the crystal's structure and ground state.", "r²SCAN can give a metal moments that are too large, or that the real one lacks, and can choose the wrong order."], "caution": "Some of these results are doubtful; see the notes after them.", "structure": {"cell": {"a": 6.685, "c": 16.272}, "sites": [["Co", "3a", 0, 0, 0], ["Co", "3a", 0, 0, 0.1764], ["Cr", "3a", 0, 0, 0.5005], ["Te", "9b", 0.0083, 0.3458, 0.9257], ["Te", "9b", 0.0002, 0.646, 0.4223]], "relaxed_in": "r²SCAN", "starting_structure": "a calculated one from the Alexandria database"}, "values": {"band_gap_eV": 0.0}, "ground_state": {"method": "r²SCAN", "program": "dft", "energy_above_hull_meV_per_atom": 140, "band_gap_eV": 0.0, "band_gap_with_spin_orbit_eV": 0.0, "magnetic_order": "antiferromagnetic"}, "notes_on_the_results": {"notes": ["The moments change markedly in HSE06: one on Co is 1.12 μB, against 0.19 μB in r²SCAN."]}, "run_times": {"this_property": ["HSE06 single point with band energies, 2 runs (18 atoms, 32 k-points, bands at 6 k-points, spin-polarised): 2.1 to 2.5 min each on 32 vCPUs (AMD EPYC).", "PBEsol+U single point, 6 runs (18 atoms, 16 k-points, spin-polarised): 8 to 31 s each on 4 vCPUs (Intel Xeon), summing to 2.3 min.", "PBEsol+U search for the lowest filling of the orbitals (18 atoms, 16 k-points, spin-polarised, light settings): 96 s on 16 vCPUs (AMD EPYC).", "Together these used 3.0 vCPU-hours."]}}